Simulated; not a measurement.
{"formula": "MgScO(BO3)", "space_group": "Pnma", "property": "lattice thermal conductivity", "of": {"temperature_K": 600}, "method": {"name": "the phonons' Boltzmann equation with three-phonon, four-phonon and isotope scattering, and wave-like tunnelling between branches, on forces from r²SCAN", "program": "The DFT code, phono3py 4.13 and FourPhonon 1.3, with our own scripts for the force constants", "known_error": "In our test of r²SCAN near 300 K on 7 crystals with such strongly damped phonons, it was typically a factor of 1.4 from the measured value, and mostly too low."}, "notes": ["The crystal is taken as perfectly ordered, and any mixing of its elements on one kind of site, as in a solid solution, would usually lower the conductivity, and greatly if their masses differ widely.", "The conductivity is a mean over directions, for the perfect lattice as it is at 0 K, whether or not that survives to this temperature.", "The force constants were fitted to the forces in 50 randomly displaced supercells, with Born charges found by perturbation theory with r²SCAN.", "The strongest bonds set the cubic forces' share, which says little of a loosely held atom.", "The carriers' medians are weighted by the heat that each mode carries, and that of the free path needn't be the product of the other two. These medians follow whichever modes still carry the heat, so more scattering can raise them.", "Branches are counted from the lowest at each wavevector.", "The phonons' mesh has 275 wavevectors, and a listed mode's share of the heat is that of all its equivalent wavevectors together. The modes nearest Γ also stand for the longer waves that the mesh misses, so their shares, and those of the lowest frequencies, depend on the mesh. The four-phonon rates are sampled at random, so the lifetime and share of a mode that is scattered mostly that way can be far off.", "Tunnelling between branches is in the conductivity, and is left out of the shares of the heat and of the medians.", "An element's sites are numbered in the order in which the structure lists them.", "Wavevectors q are in the reciprocal axes of the conventional cell.", "The remaining notes are on the crystal's structure and ground state.", "The gap in r²SCAN is typically 20 to 30% too narrow, by our tests."], "caution": "Some of these results are doubtful; see the notes after them.", "values": {"conductivity_W_per_m_K": 3.6, "conductivity_by_axis_W_per_m_K": {"a": 3.3, "b": 4.2, "c": 3.2}, "isotopically_pure_conductivity_W_per_m_K": 3.7, "conductivity_in_100_nm_grains_W_per_m_K": 3.1, "conductivity_by_axis_within_one_100_nm_grain_W_per_m_K": {"a": 2.7, "b": 3.8, "c": 2.8}, "frequency_below_which_heat_is_carried_in_100_nm_grains_cm-1": {"50%": 126, "90%": 377}, "percent_of_heat_by_the_lowest_three_branches_in_100_nm_grains": 47, "lattice_thermal_diffusivity_mm2_per_s": 1.0, "isochoric_heat_capacity_MJ_per_m3_K": 3.51, "heat_carriers": {"median_free_path_nm": 8.0, "median_speed_km_per_s": 4.0, "median_lifetime_ps": 1.8, "percent_of_heat_capacity_that_carries_half_the_heat": 0.63}, "frequency_below_which_heat_is_carried_cm-1": {"50%": 92, "90%": 335}, "percent_of_heat_by_frequency_cm-1": {"0 to 100": 54, "100 to 200": 20, "200 to 300": 14, "300 to 400": 5, "400 to 500": 2, "500 to 600": 2, "over 600": 4}, "percent_of_heat_by_branch": {"1": 17, "2": 20, "3": 18, "4": 4, "5": 2, "6": 2, "7 to 84": 37}, "modes_that_carry_the_most_heat": [{"branch": 3, "at": "q = (1/5, 0, 0)", "equivalent_wavevectors": 2, "frequency_cm-1": 65, "speed_km_per_s": 9.1, "lifetime_ps": 10.0, "percent_of_heat": 5.1}, {"branch": 2, "at": "q = (1/5, 1/11, 0)", "equivalent_wavevectors": 4, "frequency_cm-1": 58, "speed_km_per_s": 4.9, "lifetime_ps": 13, "percent_of_heat": 4.2}, {"branch": 3, "at": "q = (0, 1/11, 1/5)", "equivalent_wavevectors": 4, "frequency_cm-1": 93, "speed_km_per_s": 7.6, "lifetime_ps": 4.1, "percent_of_heat": 3.2}, {"branch": 2, "at": "q = (1/5, 1/11, 1/5)", "equivalent_wavevectors": 8, "frequency_cm-1": 69, "speed_km_per_s": 4.9, "lifetime_ps": 5.6, "percent_of_heat": 3.1}, {"branch": 2, "at": "q = (0, 1/11, 0)", "equivalent_wavevectors": 2, "frequency_cm-1": 38, "speed_km_per_s": 4.1, "lifetime_ps": 20, "percent_of_heat": 3.0}, {"branch": 1, "at": "q = (0, 0, 1/5)", "equivalent_wavevectors": 2, "frequency_cm-1": 28, "speed_km_per_s": 3.9, "lifetime_ps": 30, "percent_of_heat": 2.9}, {"branch": 4, "at": "q = (1/5, 0, 1/5)", "equivalent_wavevectors": 4, "frequency_cm-1": 92, "speed_km_per_s": 8.6, "lifetime_ps": 2.6, "percent_of_heat": 2.2}, {"branch": 2, "at": "q = (1/5, 0, 0)", "equivalent_wavevectors": 2, "frequency_cm-1": 40, "speed_km_per_s": 5.7, "lifetime_ps": 11, "percent_of_heat": 2.1}], "heat_capacity_weighted_anharmonic_linewidth_percent_of_frequency": 5.0, "that_linewidth_without_four_phonon_scattering_percent": 3.3, "cubic_forces_at_classical_thermal_displacements_percent_of_harmonic": 18, "four_phonon_percent_of_heat_carrying_phonons_scattering": 16, "tunnelling_percent_of_conductivity": 25}, "structure": {"cell": {"a": 9.483, "b": 3.23, "c": 9.336}, "sites": [["Mg", "4c", 0.0961, 0.25, 0.1889], ["Sc", "4c", 0.112, 0.25, 0.5887], ["B", "4c", 0.1785, 0.25, 0.8759], ["O", "4c", 0.0139, 0.25, 0.3878], ["O", "4c", 0.0367, 0.25, 0.8502], ["O", "4c", 0.234, 0.25, 0.0129], ["O", "4c", 0.2655, 0.25, 0.756]], "relaxed_in": "r²SCAN", "starting_structure": "a calculated one from the Open Quantum Materials Database"}, "ground_state": {"method": "r²SCAN", "program": "dft", "energy_above_hull_meV_per_atom": 0, "magnetic_order": "none"}, "notes_on_the_results": {"notes": ["The conductivity would be 18% higher without four-phonon scattering, and unchanged in the relaxation-time approximation.", "Our own correction for the longest sound waves, which phono3py's mesh samples poorly, gives 12% of the conductivity.", "The grains' walls are taken to scatter every phonon. The conductivity in grains includes 0.89 W/(m K) of tunnelling, which was calculated again with the walls' scattering added to the modes' widths. The values by axis within one grain include tunnelling.", "Tunnelling isn't calculated again for the mean values without four-phonon scattering and with one isotope of each element, but is held at 0.89 W/(m K).", "By the fitted force constants, the lowest optical mode at Γ is 103 cm⁻¹, moving the atoms mostly along b, with 44% of its kinetic energy on Sc, 38% on O (18% on O2 and 13% on O1) and 18% on Mg; and the lowest mode of the waves that double the cell, at q = (1/2, 0, 0), is 63 cm⁻¹, moving the atoms mostly along b, with 44% of its kinetic energy on O (13% on O2 and 11% on O1), 33% on Sc and 17% on Mg. A mode can be low because its atoms are heavy, so these shares needn't show which atom is held most loosely.", "At 600 K its phonons are strongly damped. Heat then also shifts their frequencies, which is left out, and can change the value by a third or more.", "A separate calculation of its harmonic spectrum, by frozen waves, found no imaginary mode at its own wavevectors.", "The remaining notes are on the crystal's structure and ground state.", "Learned potentials relaxed some other structures of this formula and put them higher, and DFT didn't calculate them, so one may still be lower."]}, "run_times": {"this_property": ["Drawing of randomly displaced supercells: 2 s on 4 vCPUs (AMD EPYC).", "r²SCAN single point, 54 runs: from 9 s (112 atoms, 4 k-points) to 28 s (140 atoms, 2×2×2 k-mesh) on 16 vCPUs (AMD EPYC), summing to 14 min.", "r²SCAN DFPT permittivity and Born charges with their ground state (28 atoms, 32 k-points, further k-points of its own for the field's response): 12 s on 16 vCPUs (AMD EPYC).", "phono3py and FourPhonon, phonon Boltzmann transport with three-phonon scattering and randomly sampled four-phonon processes, after a fit of force constants to given forces (28 atoms, 275 three-phonon q-points): 7.8 min on 16 vCPUs (AMD EPYC).", "Together these used 5.8 vCPU-hours."]}}